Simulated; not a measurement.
{"material": "amorphous Si₈₉Al₁₁ oxide", "family": "silicate glasses and oxynitrides", "design": {"base": "Si", "second": "Al", "second_percent": 11, "third": null, "third_percent": 0, "fourth": null, "fourth_percent": 0, "nitrogen": 0}, "nominal_atomic_percent": {"Al": 3.74, "O": 66.04, "Si": 30.22}, "method": "One cell of this glass, which learned potentials quenched from the melt and DFT then relaxed. One cell's values scatter about the glass's. Springs kept the hot anions from pairing. So fast a quench leaves more disorder than a real glass has, and the composition may really crystallise or unmix. VASP then calculated the cells in r²SCAN+rVV10 at one k-point, without spin. A cell counts as relaxed if no force is over 0.15 eV/Å. A learned potential proposes how the ions follow a strain or a field, and directions in which it slides are pinned. That can leave one cell's modulus a fifth too high. The moduli are Voigt's averages, an upper bound. Neighbours are counted within 1.32 times the cation's usual distance to its three nearest anions, and their means are over the cations. The mean bond length averages each kind of bond's median. The formation energy is from the elements' crystals and molecules, whose runs had their own cutoff and k-meshes, with no correction. The electrons' responses are plain r²SCAN's. The spectrum is of independent electrons on a finer mesh, with the empty bands raised by HSE06's shift. Tauc's line is fitted where α is 30,000 to 200,000 per cm, and no gap is given where it ends well below the cells' lowest transitions. The index is at 633 nm, from ε∞ in a finite field, with that spectrum's dispersion.", "check_against_measurements": {"summary": "Against measurements on dense films and bulk glasses of oxides and oxynitrides, this method's mean error, and its root-mean-square error in a change, were: density 1% low and 5% (45 cases); Young's modulus 18% low and 21% (29 cases); index 1% high and 3% (34 cases); dielectric constant κ 3% low and 37% (76 cases); Tauc gap 13% low and 23% (31 cases, and 1 with no value). Over amorphous materials of all sorts, they were 1% high and 2% for 50 bond lengths, and 1% high and 13% for 53 coordination numbers. No formation energy or thermal conductivity was compared.", "properties": {"density": {"bar": "met", "least_change_taken_as_resolved": "12%"}, "Young's modulus": {"bar": "missed, with an error in a change of 21% (23% among films), against a bar of 11% and 64% for predicting no change", "least_change_taken_as_resolved": "26%"}, "refractive index": {"bar": "missed, with an error in a change of 4.1% among films, against a bar of 3.5% and 19% for predicting no change", "least_change_taken_as_resolved": "7%"}, "dielectric constant κ": {"bar": "missed, with an error in a change of 37% (45% among films), against a bar of 15% and 90% for predicting no change", "least_change_taken_as_resolved": "45%"}, "Tauc gap": {"bar": "missed, with an error in a change of 23%, against a bar of 9% and 39% for predicting no change", "least_change_taken_as_resolved": "26%"}, "mean bond length": {"bar": "missed, with an error in a change of 2.7% among films, against a bar of 2% and 22% for predicting no change", "least_change_taken_as_resolved": "4%"}, "mean coordination number": {"bar": "missed, with an error in a change of 13% (15% among films), against a bar of 10% and 69% for predicting no change", "least_change_taken_as_resolved": "17%"}}}, "atoms_in_the_cell": {"Al": 2, "O": 65, "Si": 31}, "density_g_per_cm3": 2.264, "youngs_modulus_gpa": 62.538, "mean_coordination": 3.97, "mean_bond_length_angstrom": 1.628, "formation_energy_ev_per_atom": -2.975, "bulk_modulus_gpa": 32.611, "shear_modulus_gpa": 26.49, "failures": [], "structure_from_the_learned_potential": {"cubic_cell_side_angstrom": 11.322, "positions_angstrom": {"Al": [[9.802, 8.228, 5.413], [10.06, 0.739, 7.33]], "O": [[9.903, 1.272, 2.996], [4.742, 9.444, 9.024], [8.425, 0.45, 7.869], [9.855, 6.197, 0.332], [4.025, 8.848, 1.978], [5.948, 1.29, 7.306], [11.137, 10.83, 7.896], [3.824, 0.131, 2.028], [0.348, 2.577, 4.509], [4.064, 2.152, 9.265], [2.066, 4.576, 7.107], [8.455, 8.912, 4.634], [2.231, 0.851, 5.263], [8.042, 7.953, 11.227], [4.019, 5.702, 5.558], [1.292, 6.185, 9.043], [4.079, 10.412, 5.829], [10.807, 7.163, 4.56], [8.295, 5.479, 5.305], [7.037, 3.511, 6.403], [7.219, 1.615, 2.906], [2.253, 2.021, 2.845], [1.726, 10.019, 1.187], [8.624, 1.325, 0.723], [1.118, 3.628, 9.46], [10.499, 8.963, 0.407], [7.361, 5.439, 10.705], [8.268, 10.617, 2.539], [9.889, 0.954, 5.609], [4.486, 3.458, 7.006], [6.091, 3.839, 9.102], [1.538, 9.74, 6.199], [1.267, 7.765, 11.13], [6.278, 6.051, 6.776], [8.457, 3.16, 10.111], [8.221, 5.002, 8.14], [3.087, 2.113, 0.388], [5.39, 8.152, 5.425], [11.153, 5.538, 2.475], [0.754, 8.003, 2.364], [6.643, 8.645, 2.558], [10.949, 2.114, 7.959], [3.54, 4.719, 9.162], [3.913, 11.276, 10.558], [5.413, 2.098, 4.835], [10.56, 8.536, 6.884], [6.459, 10.1, 7.018], [9.98, 3.614, 0.92], [9.497, 7.669, 2.337], [3.381, 7.481, 9.938], [4.823, 2.569, 2.335], [2.454, 10.017, 3.76], [6.33, 10.389, 4.416], [6.42, 11.283, 9.475], [6.051, 7.255, 9.467], [8.638, 5.123, 2.564], [2.827, 3.42, 4.903], [6.672, 4.038, 3.7], [9.169, 3.265, 4.424], [5.698, 7.139, 0.723], [1.688, 1.125, 9.61], [10.73, 1.847, 10.55], [4.178, 7.338, 7.55], [5.761, 9.714, 0.209], [1.312, 8.749, 8.62]], "Si": [[1.942, 4.775, 8.726], [3.271, 4.369, 6.082], [4.62, 7.858, 9.007], [0.427, 2.14, 9.323], [0.454, 9.472, 7.419], [6.901, 0.084, 7.918], [7.515, 5.039, 6.672], [7.487, 9.615, 3.553], [5.521, 8.617, 1.403], [0.728, 8.76, 0.929], [4.57, 3.559, 8.776], [3.509, 1.714, 1.894], [5.804, 2.507, 6.325], [1.885, 2.178, 4.402], [9.43, 2.473, 11.228], [10.162, 1.98, 4.441], [9.437, 7.751, 0.703], [8.228, 4.476, 3.976], [2.991, 10.075, 2.24], [4.981, 6.839, 6.257], [8.517, 0.866, 2.276], [6.04, 2.576, 3.392], [6.8, 6.945, 10.871], [10.911, 7.075, 2.99], [5.241, 10.447, 10.183], [7.585, 4.365, 9.518], [2.557, 10.572, 5.282], [9.91, 5.081, 1.531], [5.558, 9.779, 5.703], [1.79, 7.604, 9.637], [3.122, 1.321, 10.296]]}}, "structure_relaxed_by_dft": {"cubic_cell_side_angstrom": 11.294, "positions_angstrom": {"Al": [[9.776, 8.207, 5.418], [10.031, 0.754, 7.304]], "O": [[9.882, 1.27, 2.972], [4.733, 9.418, 8.986], [8.403, 0.493, 7.857], [9.852, 6.192, 0.319], [4.004, 8.813, 1.986], [5.912, 1.281, 7.295], [11.091, 10.818, 7.904], [3.836, 0.131, 2.027], [0.338, 2.584, 4.497], [4.058, 2.151, 9.236], [2.062, 4.585, 7.088], [8.439, 8.894, 4.631], [2.221, 0.861, 5.269], [8.015, 7.932, 11.205], [4.013, 5.693, 5.519], [1.279, 6.176, 9.044], [4.076, 10.397, 5.848], [10.77, 7.131, 4.568], [8.276, 5.469, 5.283], [7.021, 3.491, 6.384], [7.202, 1.618, 2.881], [2.238, 2.002, 2.835], [1.719, 10.02, 1.206], [8.61, 1.304, 0.701], [1.136, 3.609, 9.436], [10.464, 8.968, 0.424], [7.356, 5.411, 10.684], [8.246, 10.582, 2.524], [9.863, 0.931, 5.578], [4.474, 3.459, 6.982], [6.087, 3.828, 9.069], [1.528, 9.734, 6.207], [1.257, 7.754, 11.133], [6.258, 6.021, 6.765], [8.447, 3.132, 10.067], [8.22, 4.99, 8.115], [3.056, 2.095, 0.374], [5.39, 8.14, 5.416], [11.129, 5.518, 2.472], [0.744, 8.0, 2.384], [6.622, 8.609, 2.561], [10.928, 2.134, 7.907], [3.543, 4.727, 9.137], [3.901, 11.238, 10.528], [5.395, 2.082, 4.813], [10.533, 8.523, 6.887], [6.468, 10.076, 7.008], [9.97, 3.598, 0.891], [9.468, 7.639, 2.336], [3.372, 7.47, 9.935], [4.803, 2.575, 2.311], [2.462, 10.001, 3.774], [6.313, 10.379, 4.404], [6.414, 11.252, 9.467], [6.034, 7.223, 9.444], [8.613, 5.097, 2.532], [2.821, 3.411, 4.886], [6.641, 4.037, 3.687], [9.129, 3.25, 4.41], [5.676, 7.097, 0.729], [1.693, 1.104, 9.539], [10.719, 1.816, 10.5], [4.159, 7.304, 7.531], [5.74, 9.666, 0.209], [1.306, 8.744, 8.627]], "Si": [[1.941, 4.774, 8.709], [3.259, 4.371, 6.054], [4.603, 7.83, 8.986], [0.437, 2.128, 9.273], [0.45, 9.464, 7.427], [6.887, 0.093, 7.91], [7.502, 5.019, 6.651], [7.465, 9.589, 3.545], [5.498, 8.575, 1.406], [0.72, 8.761, 0.95], [4.564, 3.559, 8.75], [3.494, 1.71, 1.88], [5.781, 2.493, 6.304], [1.874, 2.176, 4.391], [9.422, 2.448, 11.181], [10.132, 1.975, 4.42], [9.414, 7.739, 0.699], [8.2, 4.469, 3.953], [2.99, 10.056, 2.251], [4.97, 6.821, 6.235], [8.495, 0.858, 2.256], [6.017, 2.573, 3.37], [6.781, 6.913, 10.85], [10.884, 7.051, 2.997], [5.228, 10.41, 10.158], [7.581, 4.347, 9.489], [2.557, 10.559, 5.295], [9.896, 5.062, 1.51], [5.553, 9.764, 5.7], [1.781, 7.593, 9.639], [3.114, 1.307, 10.252]]}}, "run_times": ["melt and quench on the learned potential PET-MAD-S 1.6 (with VASP's single points, to correct its pressure), 6 runs (98 to 103 atoms): 4,663 to 6,775 s each on 4 vCPUs (AMD EPYC).", "r²SCAN+rVV10 relaxation in VASP, 6 runs (98 to 103 atoms): 237 to 446 s each on 16 vCPUs (AMD EPYC, Intel Xeon).", "r²SCAN response to a field in VASP, 4 runs (100 to 103 atoms): 1,268 to 1,413 s each on 16 vCPUs (AMD EPYC).", "r²SCAN+rVV10 force constants in VASP, 4 runs (100 to 103 atoms): 339 to 632 s each on 16 vCPUs (AMD EPYC, Intel Xeon).", "r²SCAN+rVV10 elastic constants in VASP, 6 runs (98 to 103 atoms): 578 to 935 s each on 16 vCPUs (AMD EPYC, Intel Xeon).", "HSE06 levels in VASP, 4 runs (100 to 103 atoms): 115 to 223 s each on 16 vCPUs (AMD EPYC).", "r²SCAN optical spectrum in VASP, 4 runs (100 to 103 atoms): 411 to 864 s each on 16 vCPUs (AMD EPYC, Intel Xeon).", "r²SCAN response to a field in VASP (again, by damped steps, as the Born charges had missed their sum rule), 3 runs (100 to 103 atoms): 1,485 to 2,668 s each on 16 vCPUs (AMD EPYC)."]}